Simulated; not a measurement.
{"formula": "Pr2Fe17", "space_group": "R-3m", "property": "magnetic ground state among collinear orders", "method": {"name": "r²SCAN", "program": "our DFT code", "known_error": "On metals of V to Ni other than oxides and halides in our tests, it told rightly whether a magnet has a net moment or is an antiferromagnet in 82 of 96, made strong magnets' net moments 14% too large on average, and gave moments to 13 of 22 that have no magnetic order. Its competing phases and elements may have used any of our builds. Put on one zero, their energies agreed within 0.13 meV per atom in nine of ten, but about one magnetic run in fifty ended in another state."}, "notes": ["The moments are spins alone, and a site's is that within a sphere whose radius is about 0.4 of its atom's shortest bond.", "A label such as Fe1 counts that element's sites, in the structure's order.", "Moments that are too large can reverse the polarisation's sign, as they do in iron.", "Pr is calculated as trivalent, with its 4f electrons held in the core, so their moment and levels are left out. Its PAW file is pslibrary's, regenerated with an added f projector that was set by agreement with VASP.", "r²SCAN puts the magnetic metals Cr, Fe and Co too low in energy beside many of their compounds, so one that has been made can seem unstable, most of all where that element is among its competing phases.", "In our tests r²SCAN made most magnetic metals' net moments too large, a few by over half. A weak moment can be several times too large, and even a large one may not be real."], "caution": "Some of these results are doubtful; see the notes after them.", "structure": {"cell": {"a": 8.63, "c": 12.61}, "sites": [["Pr", "6c", 0, 0, 0.3394], ["Fe", "6c", 0, 0, 0.0952], ["Fe", "9d", 0.5, 0, 0.5], ["Fe", "18f", 0.2867, 0, 0], ["Fe", "18h", 0.1647, 0.8353, 0.1758]], "relaxed_in": "r²SCAN", "starting_structure": "a measured one from the Crystallography Open Database"}, "values": {"magnetic_order_without_4f_moments": "ferromagnetic", "kind_of_order_is_decided_in_this_method": true, "net_moment_without_4f_moments_μB_per_formula_unit": 43.74, "magnetisation_without_4f_moments_T": 1.88, "site_moments_without_4f_moments_μB": {"Pr": -0.35, "Fe1": 2.94, "Fe2": 2.63, "Fe3": 2.84, "Fe4": 2.82}, "spin_polarisation_at_fermi_level_percent_without_4f_moments": -57, "list_of_orders": [{"order": "parallel spins", "energy_meV_per_magnetic_atom": 0}, {"order": "spins opposed in none of the Fe1–Fe1 pairs at 2.40 Å, none of the Fe2–Fe3 pairs at 2.46 Å, none of the Fe2–Fe4 pairs at 2.48 Å and all of the Fe1–Fe2 pairs at 2.65 Å", "energy_meV_per_magnetic_atom": 157}, {"order": "spins opposed in all of the Fe1–Fe1 pairs at 2.40 Å, half of the Fe2–Fe3 pairs at 2.46 Å, none of the Fe2–Fe4 pairs at 2.48 Å and none of the Fe1–Fe2 pairs at 2.65 Å", "energy_meV_per_magnetic_atom": 207}]}, "measured": ["The measured magnetic order is ferromagnetic, with Pr and Fe moments parallel (quoted by Álvarez et al., Materials Chemistry and Physics, 2011). The calculation holds the 4f electrons of Pr in the core, and so leaves out their moments.", "A real order can be non-collinear, or repeat over a longer distance than any of the few arrangements that are calculated."], "ground_state": {"method": "r²SCAN", "program": "our DFT code", "energy_above_hull_meV_per_atom": 69}, "notes_on_the_results": {"notes": ["By their coarse meshes of k-points, the list's energies can be several meV off.", "The polarisation is averaged over about 0.1 eV, and is negative since it favours the minority spin.", "The opposed moments on Pr are too small to count in the order's name, and over 0.5 μB they would make it ferrimagnetic.", "This is the lowest state found from 15 collinear starts. The list's distances and energies, per Fe, are from rougher runs with fewer k-points, on the structure relaxed from parallel spins. With the two compared states relaxed and with the full k-points, the best other state lies 149 meV per Fe higher. The list leaves out further states, from +240 up."]}}